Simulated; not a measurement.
{"formula": "SiC", "space_group": "F-43m", "property": "point defect", "of": {"defect": "C on Si's site"}, "method": {"name": "HSE06 supercell at one k-point, with the atoms relaxed from where r²SCAN left them after a search in PBEsol, and corrected for its size, with r²SCAN's changes of energy in a larger supercell of 144 atoms", "program": "VASP 6.6.1, with our DFT code for the band gap and the permittivities, and pydefect 0.10.1 for the correction", "known_error": "This sort of defect wasn't checked systematically, but donors' levels deeper than 0.1 eV were 0.3 eV from measured ones on average, and anion vacancies' 0.5 eV; those tests had no larger supercell and no relaxation in the hybrid."}, "notes": ["An electron that might trap itself beside it wasn't sought. Only the nearest neighbours are listed, so longer bonds may be left out.", "The remaining notes are on the crystal's structure and ground state.", "The gap in r²SCAN is typically 20 to 30% too narrow, by our tests."], "caution": "The crystal's structure or ground state is in some doubt; see the notes after the results.", "values": {"host_band_gap_eV": 2.23, "stable_charges": [0], "transition_levels": []}, "structure": {"cell": {"a": 4.356}, "sites": [["Si", "4a", 0, 0, 0], ["C", "4c", 0.25, 0.25, 0.25]], "relaxed_in": "r²SCAN", "starting_structure": "a measured one from the Crystallography Open Database"}, "ground_state": {"method": "r²SCAN", "program": "our DFT code", "energy_above_hull_meV_per_atom": 0, "magnetic_order": "none"}, "notes_on_the_results": {"notes": ["Charges from +2 to −2 were calculated, in a supercell of 72 atoms whose images lie 9.7 Å apart. There, at one mean-value k-point, away from Γ, VASP relaxed 13 defect structures with PBEsol, and then, with r²SCAN, the best at each charge that the defect held. A relaxation stops, often at its first step in the second functional, once it is predicted to gain under 4 meV more in the first or 8 meV in the second, and that gain is counted. One that runs out of steps may have up to 50 meV left. The size correction (after Kumagai and Oba) uses a static permittivity of 9.8.", "VASP then relaxed the perfect cell and two of the defect's structures in HSE06, on the same lattice. The perfect cell's atoms hardly moved. The valence-band top is the perfect cell's highest level, moved by r²SCAN's step from its k-point to the true top, and the gap of 2.2 eV is HSE06's by our DFT code.", "With r²SCAN, VASP also relaxed the states that are stable or nearly so in a larger supercell, of 144 atoms whose images lie 12.7 Å apart, and corrected them likewise. That changed their energies by −0.01 eV at 0. HSE06 wasn't run in that cell, and its energies at those charges are given the same changes.", "The defect is neutral at every Fermi level, with no level found in the gap. No positive state was found to be stable in the gap. No negative state was found to be stable in the gap.", "Counting from the valence-band top, the study from r²SCAN's energies, in the same gap, has no level in the gap.", "At a charge of 0, it has 4 C at 1.67 Å, where Si had 4 C at 1.89 Å.", "The defect's own relaxation in HSE06 gained 0.01 eV at +2 and 0.00 eV at 0.", "The remaining notes are on the crystal's structure and ground state.", "One structure of this formula that might lie lower, SiC (space group R3m, with 98 atoms in its primitive cell), went uncalculated, so the energy above the hull may be too low."]}, "run_times": {"this_property": ["Our DFT code, r²SCAN single point (2 atoms, 432 k-points): 3 s on 4 vCPUs (AMD EPYC).", "Our DFT code, HSE06 single point with band energies (2 atoms, 432 k-points, bands at 1 k-point): 4 s on 16 vCPUs (AMD EPYC).", "Our DFT code, r²SCAN single point with band energies (2 atoms, 10×10×10 k-mesh, bands at 4 k-points): 3 s on 4 vCPUs (AMD EPYC).", "Our DFT code, r²SCAN DFPT Γ-point phonons, permittivity and Born charges with their ground state (2 atoms, 432 k-points, 432-point k-mesh for the density and further k-points of its own for the field's response): 5 s on 4 vCPUs (AMD EPYC).", "pydefect, finite-size charge corrections, 14 runs: 2 s each on 4 vCPUs, summing to 28 s.", "Its runs, timed or not, include those on the perfect crystal, and the semilocal search for the defect's structures."]}}